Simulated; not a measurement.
{"formula": "C10H12FNO3", "space_group": "P2_1", "property": "effective masses", "method": {"name": "r²SCAN+rVV10 without spin–orbit coupling or phonons, as the bare bands' conductivity masses, averaged over each edge's carriers at 300 K", "program": "The DFT code and BoltzTraP2 26.3.1"}, "notes": ["A carrier's mass is the harmonic mean over directions.", "The distance to the next band is the least at one k-point, among the states within 0.1 eV of the edge.", "Values are capped at 50 mₑ. A heavier mass is only rough, and the interpolation's noise can make it far too light.", "Coordinates of k are in the reciprocal axes of the conventional cell.", "The remaining notes are on the crystal's structure and ground state.", "In a crystal of molecules, the gap in r²SCAN+rVV10 was typically 35 to 45% narrower than by G₀W₀ in our tests."], "caution": "Some of these results are doubtful; see the notes after them.", "structure": {"cell": {"a": 5.863, "b": 5.263, "c": 15.525, "beta": 91.91}, "sites": [["C", "2a", 0.0157, 0, 0.2832], ["C", "2a", 0.0595, 0.5064, 0.8781], ["C", "2a", 0.1, 0.3979, 0.7982], ["C", "2a", 0.1683, 0.4118, 0.9523], ["C", "2a", 0.2343, 0.8519, 0.3047], ["C", "2a", 0.2479, 0.1912, 0.7929], ["C", "2a", 0.3185, 0.2077, 0.948], ["C", "2a", 0.3444, 0.9113, 0.3931], ["C", "2a", 0.3544, 0.1029, 0.8678], ["C", "2a", 0.3778, 0.1953, 0.4091], ["H", "2a", 0.0604, 0.2005, 0.2726], ["H", "2a", 0.0544, 0.1683, 0.1181], ["H", "2a", 0.0375, 0.8498, 0.4515], ["H", "2a", 0.1387, 0.5001, 1.014], ["H", "2a", 0.2, 0.6473, 0.3017], ["H", "2a", 0.2249, 0.6027, 0.4634], ["H", "2a", 0.2546, 0.6041, 0.6514], ["H", "2a", 0.2591, 0.8714, 0.5216], ["H", "2a", 0.2856, 0.1045, 0.7316], ["H", "2a", 0.3582, 0.8925, 0.2556], ["H", "2a", 0.4074, 0.1335, 1.0048], ["H", "2a", 0.5106, 0.8183, 0.3975], ["O", "2a", 0.1282, 0.48, 0.6454], ["O", "2a", 0.2528, 0.2969, 0.4637], ["O", "2a", 0.4692, 0.8059, 0.6317], ["N", "2a", 0.2059, 0.8024, 0.4626], ["F", "2a", 0.4964, 0.4078, 0.1381]], "relaxed_in": "r²SCAN+rVV10", "starting_structure": "a measured one from the Crystallography Open Database"}, "values": {"electron_mass_mₑ": 2.3, "electron_masses_by_direction_mₑ": {"along b": 1.3, "along a": 2.0, "normal to the ab plane": "over 50"}, "electron_density_of_states_mass_mₑ": 2.5, "effective_density_of_conduction_states_at_300_K_per_cm3": 9.7e+19, "conduction_bottom_at": "Γ", "distance_to_the_next_conduction_band_eV": 0.61, "hole_mass_mₑ": 10, "hole_masses_by_direction_mₑ": {"along b": 4.0, "along a": 21, "normal to the ab plane": "over 50"}, "hole_density_of_states_mass_mₑ": 11, "effective_density_of_valence_states_at_300_K_per_cm3": 9e+20, "valence_top_at": "zone-boundary point k = (0.5, 0.5, −0.5)", "distance_to_the_next_valence_band_eV": 0.0}, "ground_state": {"method": "r²SCAN+rVV10", "program": "dft", "energy_above_hull_meV_per_atom": 193, "magnetic_order": "none"}, "notes_on_the_results": {"notes": ["Electrons, whose edge lies at Γ: 1.29 mₑ along b, 1.98 along a and 150 normal to the ab plane, with a harmonic mean of 2.34. Their density-of-states mass, with all bands and valleys, is 2.46 mₑ. At the edge's own wavevector, the next band lies 0.78 eV higher. Among the states within 0.1 eV of the edge, that vertical distance falls to about 0.61 eV.", "Holes, whose edge lies at the zone-boundary point k = (0.5, 0.5, −0.5): 3.99 mₑ along b, 20.7 along a and over 1800 normal to the ab plane, with a harmonic mean of 10.0. Their density-of-states mass, with all bands and valleys, is 10.9 mₑ. Two bands meet at the edge, to within 5 meV."], "on_the_method": {"known_error": "We have no test on crystals of molecules or on bands as narrow as its holes', whose masses depend strongly on the functional, and whose real carriers often hop as small polarons."}}, "run_times": {"this_property": ["r²SCAN+rVV10 single point with band energies, 6 runs (54 atoms, 18 k-points): from 11 s (bands at 1 k-point) to 1.9 min (bands at 320 k-points) on 16 vCPUs, summing to 6.6 min.", "BoltzTraP2, band interpolation and Boltzmann transport (54 atoms, 7 bands, 483 irreducible k-points): 6 s on 4 vCPUs (Intel Xeon).", "Together these used 1.8 vCPU-hours."]}}